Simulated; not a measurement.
{"formula": "CsTmS2", "space_group": "R-3m", "property": "point defect", "of": {"defect": "Ba on Cs's site"}, "method": {"name": "HSE06 supercell at one k-point, with the atoms held where r²SCAN+rVV10 left them after a search in PBEsol, and corrected for its size", "program": "VASP 6.6.1, with our DFT code for the band gap and the permittivities, and pydefect 0.10.1 for the correction"}, "notes": ["Charges from +1 to −1 were calculated, in a supercell of 48 atoms whose images lie 11.5 Å apart. There, at one mean-value k-point, away from Γ, VASP relaxed ten defect structures with PBEsol, and then, with r²SCAN+rVV10, the best at each charge that the defect held. A relaxation stops, often at its first step in the second functional, once it is predicted to gain under 4 meV more in the first or 8 meV in the second, and that gain is counted. One that runs out of steps may have up to 50 meV left. The size correction (after Kumagai and Oba) uses a static permittivity of 8.8 to 12.7 by axis.", "Only the nearest neighbours are listed, so longer bonds may be left out.", "The remaining notes are on the crystal's structure and ground state.", "Tm is calculated as trivalent, with its 4f electrons held in the core, so their moment and levels are left out. Its PAW file is pslibrary's, regenerated with an added f projector that was set by agreement with VASP.", "Tm's empty 4f level may really lie below the conduction band, and narrow the gap.", "The gap in r²SCAN+rVV10 is usually too narrow, unless a real 4f level lies inside it."], "caution": "Some of these results are doubtful; see the notes after them.", "values": {"host_band_gap_eV": 3.0, "stable_charges": [1, 0], "transition_levels": [{"charges": "+1/0", "above_valence_band_eV": null, "below_conduction_band_eV": null}]}, "structure": {"cell": {"a": 3.995, "c": 23.999}, "sites": [["Cs", "3a", 0, 0, 0], ["Tm", "3b", 0, 0, 0.5], ["S", "6c", 0, 0, 0.2269]], "relaxed_in": "r²SCAN+rVV10", "starting_structure": "a calculated one from the Materials Project"}, "ground_state": {"method": "r²SCAN+rVV10", "program": "our DFT code", "energy_above_hull_meV_per_atom": 0, "magnetic_order_without_4f_moments": "none"}, "notes_on_the_results": {"notes": ["VASP then ran HSE06 on two of the defect's structures and on the perfect cell, with the atoms held. Those are the states that were stable in r²SCAN or might become so, and the hybrid hasn't tested any other charge. The valence-band top is the perfect cell's highest level, moved by r²SCAN's step from its k-point to the true top, and the gap of 3.0 eV is HSE06's by our DFT code. The 4f electrons of Tm are held in the core, so any band edge, level or trapping that they would bring is left out.", "A carrier is widely spread in the hybrid. In so small a cell its exchange with itself and the size correction then make its level too deep, so that isn't settled.", "As the Fermi level rises through the gap, the defect's charge goes from +1 to 0. (+1/0) isn't settled, and came out 2.95 eV above the valence-band top and 0.05 eV below the conduction-band bottom. No negative state was found to be stable in the gap.", "Counting from the valence-band top, the study from r²SCAN+rVV10's energies, in the same gap, has (+1/0) shallow, about 0.048 eV from the conduction-band bottom by a hydrogen-like model.", "At a charge of +1, it has 6 S at 3.30 Å and 6 Cs at 4.08 to 4.13 Å, where Cs had 6 S at 3.44 Å and 6 Cs at 4.00 Å. At a charge of 0, with one unpaired electron, it has 6 S at 3.31 Å and 6 Cs at 4.06 to 4.11 Å, where Cs had 6 S at 3.44 Å and 6 Cs at 4.00 Å.", "At a charge of 0 a carrier has a wide orbital, which in so small a cell gains up to 0.10 eV too much by exchange with itself, so it may be bound that much less.", "At a charge of −1 the extra electrons spread widely from each of the search's usual starting structures that settled in PBEsol, whose conduction band lies too low. So four distorted starting structures were relaxed again at a k-point where that band lies 0.38 eV higher. None gave a settled structure with those electrons localised in the gap. A DX centre isn't ruled out.", "HSE06 often makes so wide a gap too narrow, by a few tenths of an eV or, in the widest, by over 2 eV, so levels may lie further from one edge or both than is given, and one just inside the true gap may be missed.", "Another form of this crystal is 2 meV per atom lower, so this one may be unstable to a distortion that this supercell can't hold."], "on_the_method": {"known_error": "Twenty donors' levels were 0.13 eV from measured ones on average, but the eight deeper than 0.1 eV were 0.3 off and the worst 1.2."}}, "run_times": {"this_property": ["Our DFT code, r²SCAN single point, 2 runs (4 atoms): 5 s (100 k-points) and 6 s (392 k-points) on 4 vCPUs (AMD EPYC).", "Our DFT code, r²SCAN single point with band energies, 3 runs (4 atoms): from 6 s (100 k-points, bands at 13 k-points) to 7 s (100 k-points, bands at 60 k-points) on 4 vCPUs (AMD EPYC), summing to 19 s.", "Our DFT code, HSE06 single point with band energies (4 atoms, 100 k-points, bands at 1 k-point): 16 s on 16 vCPUs (AMD EPYC).", "Our DFT code, r²SCAN DFPT Γ-point phonons, permittivity and Born charges with their ground state (4 atoms, 100 k-points, 240-point k-mesh for the field's response in a reduced basis, 1,600-point k-mesh for the sum of the electric susceptibility): 3.3 min on 4 vCPUs (AMD EPYC).", "pydefect, finite-size charge corrections, 10 runs: 2 to 3 s each on 4 vCPUs, summing to 26 s.", "Its runs, timed or not, include those on the perfect crystal, and the semilocal search for the defect's structures."]}}